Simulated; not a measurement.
{"material": "amorphous GaNdO₃ on InGaAs₂", "family": "amorphous insulators on silicon, germanium and other cubic channels", "design": {"channel": "InGaAs2", "host": "Ga", "guest": "Nd", "share": 0.5, "nitrogen": 0}, "what": "one periodic stack of amorphous GaNdO₃ and InGaAs₂(001), with two interfaces", "formula": "Ga53In24Nd29As40O99", "method": "A stack is periodic, with two abrupt interfaces on InGaAs₂(001), and has no native oxide, interlayer, hydrogen or fixed charge. Both of the channel's faces end in Ga and In. The insulator has just enough extra anions to take the electrons of the faces' cut bonds. The channel is an unstrained, ordered cell of eight atoms, and not a random alloy. The insulator was melted and quenched between the faces by the learned potential PET-MAD, with every mass set to 25 u, under restraints that keep the channel whole, its back bonds free of anions, the anions apart and the film unpolarised. Then r²SCAN relaxed it for up to about eight steps at one k-point, with the channel's inner planes held, and lined up the two sides by the potentials at their atoms. The insulator's edges are medians over 6 cells of the glass alone, which PET-MAD quenched and r²SCAN relaxed. They are from PBE0 with 1/ε∞ of exact exchange, in one snapshot of PET-MAD's zero-point and 300 K vibrations. The channel's edges are HSE06's at r²SCAN's lattice, with the valence edge raised as spin–orbit coupling raises r²SCAN's. The code is our DFT code, but for the channel's lattice and spin–orbit shift and the glass's ε∞, which are VASP's.", "check_against_measurements": {"summary": "This method failed its check, against internal photoemission from one group on 12 channels and photoemission from seven groups on silicon. Between channels, a change in the insulator's conduction edge over the channel's valence edge was 0.68 eV off (root mean square), where 0.5 was allowed and predicting no change gives 0.70. A change of insulator was 0.69 eV off for electrons, against 0.64, and 0.87 for holes, against 0.92. Without silica, both were about twice as far off as predicting no change. Against internal photoemission, the conduction edges of insulators other than silica lay 0.5 eV too low on silicon, on average, and 0.5 eV too high on germanium. Barriers for holes were 0.7 eV too high on average, and Al₂O₃'s and HfO₂'s on silicon 0.9 to 2.3 eV too high. Nine of the alloy channels weren't compared, SiGe among them. The channel's gap, which the barrier for electrons subtracts, is unchecked, as are the density, the permittivity and the bonds.", "properties": {}}, "known_limit": "Where our DFT code holds a lanthanide's 4f shell in the core, it uses pslibrary's PAW files with an added f projector. That projector was set by agreement with VASP, so a repeat in VASP isn't wholly independent.", "caveats": ["The potential feels no long-range field, and it sets where the ions near the interface end up, and so the interface's dipole. Melting eight pairs again in r²SCAN moved their mean barriers by up to 0.7 eV, and the standard errors leave that out.", "A stack has a gap if r²SCAN gives it over 0.3 eV at its one k-point. The others are averaged in, and the mean is unsound if they are the majority.", "The learned potential treated Nd as La. DFT has Nd with its 4f shell in the core, so the edges leave out any 4f levels.", "By our own rule, a cell is partly crystallised if its cations' strongest Bragg peak is over half a perfect crystal's. Glassy ones have 0.15 to 0.4 of it, and some lie between.", "The hybrid's gaps of these glasses can miss those of real films by about 2 eV either way. Silica's is 9.9 eV against a measured 8.9 (Afanas'ev and Stesmans, 2000)."], "this_stack": {"electron_barrier_ev": 1.701, "hole_barrier_ev": 2.941, "r2scan_gap_at_one_k_point_ev": 1.49}, "mean_of_all_stacks": {"electron_barrier_ev": 2.08, "hole_barrier_ev": 2.563, "percent_with_a_gap": 100.0}, "partly_crystallised": false, "strongest_bragg_peak_of_the_cations": 0.194, "mean_atom_of_the_channel_faces": {"bonds_to_insulator_anions": 2.188, "bonds_to_insulator_cations": 0.25, "bonds_along_the_face": 0.0, "share_with_under_four_bonds": 0.0}, "largest_force_left_ev_angstrom": 0.336, "quench_ps": 14.4, "structure_from_learned_potential": {"lattice_angstrom": [[11.782, 0.0, 0.0], [0.0, 11.782, 0.0], [0.0, 0.0, 34.293]], "sites_fractional": [["Ga", 0.988, 0.976, 0.4292], ["In", 0.2755, 0.2931, 0.4312], ["Ga", 0.0192, 0.5285, 0.4351], ["In", 0.2921, 0.7714, 0.4263], ["Ga", 0.5083, 0.0029, 0.4224], ["In", 0.7158, 0.2204, 0.427], ["Ga", 0.4956, 0.4807, 0.4326], ["In", 0.7555, 0.7532, 0.4255], ["As", 0.1115, 0.3809, 0.3899], ["As", 0.3819, 0.136, 0.3878], ["As", 0.1246, 0.8732, 0.3883], ["As", 0.3988, 0.6199, 0.3867], ["As", 0.6124, 0.3712, 0.3863], ["As", 0.8884, 0.1254, 0.3887], ["As", 0.6199, 0.8721, 0.3826], ["As", 0.8904, 0.6216, 0.3869], ["Ga", 0.0022, 0.2519, 0.3444], ["In", 0.2507, 0.0052, 0.3444], ["Ga", 0.0032, 0.7504, 0.3443], ["In", 0.2502, 0.5024, 0.345], ["Ga", 0.4975, 0.2493, 0.3425], ["In", 0.7561, 0.0037, 0.3427], ["Ga", 0.5013, 0.7472, 0.3421], ["In", 0.7516, 0.4993, 0.3441], ["As", 0.1151, 0.125, 0.3006], ["As", 0.385, 0.375, 0.3006], ["As", 0.1151, 0.625, 0.3006], ["As", 0.385, 0.875, 0.3006], ["As", 0.6151, 0.125, 0.3006], ["As", 0.885, 0.375, 0.3006], ["As", 0.6151, 0.625, 0.3006], ["As", 0.885, 0.875, 0.3006], ["Ga", 0.0, 0.0, 0.2577], ["In", 0.25, 0.25, 0.2577], ["Ga", 0.0, 0.5, 0.2577], ["In", 0.25, 0.75, 0.2577], ["Ga", 0.5, 0.0, 0.2577], ["In", 0.75, 0.25, 0.2577], ["Ga", 0.5, 0.5, 0.2577], ["In", 0.75, 0.75, 0.2577], ["As", 0.1151, 0.375, 0.2147], ["As", 0.385, 0.125, 0.2147], ["As", 0.1151, 0.875, 0.2147], ["As", 0.385, 0.625, 0.2147], ["As", 0.6151, 0.375, 0.2147], ["As", 0.885, 0.125, 0.2147], ["As", 0.6151, 0.875, 0.2147], ["As", 0.885, 0.625, 0.2147], ["Ga", 0.0, 0.25, 0.1718], ["In", 0.25, 0.0, 0.1718], ["Ga", 0.0, 0.75, 0.1718], ["In", 0.25, 0.5, 0.1718], ["Ga", 0.5, 0.25, 0.1718], ["In", 0.75, 0.0, 0.1718], ["Ga", 0.5, 0.75, 0.1718], ["In", 0.75, 0.5, 0.1718], ["As", 0.1151, 0.125, 0.1288], ["As", 0.385, 0.375, 0.1288], ["As", 0.1151, 0.625, 0.1288], ["As", 0.385, 0.875, 0.1288], ["As", 0.6151, 0.125, 0.1288], ["As", 0.885, 0.375, 0.1288], ["As", 0.6151, 0.625, 0.1288], ["As", 0.885, 0.875, 0.1288], ["Ga", 0.0022, 0.998, 0.0874], ["In", 0.2496, 0.2505, 0.0855], ["Ga", 0.0011, 0.4995, 0.0863], ["In", 0.2519, 0.7481, 0.0844], ["Ga", 0.506, 0.9944, 0.0855], ["In", 0.7431, 0.2536, 0.0857], ["Ga", 0.5061, 0.4998, 0.0852], ["In", 0.7472, 0.7489, 0.0846], ["As", 0.1176, 0.3794, 0.0402], ["As", 0.3768, 0.1133, 0.0459], ["As", 0.1114, 0.8742, 0.0434], ["As", 0.3956, 0.6235, 0.0389], ["As", 0.6161, 0.3782, 0.038], ["As", 0.8774, 0.1171, 0.0459], ["As", 0.6071, 0.8644, 0.0408], ["As", 0.8799, 0.6103, 0.043], ["Ga", 0.9957, 0.2392, 0.0066], ["In", 0.2432, 0.9927, 0.9972], ["Ga", 0.9934, 0.7434, 0.0037], ["In", 0.2803, 0.4809, 0.9969], ["Ga", 0.4854, 0.2411, 0.0049], ["In", 0.7788, 0.9565, 0.0052], ["Ga", 0.4553, 0.7646, 0.9857], ["In", 0.7882, 0.4631, 0.992], ["Nd", 0.3515, 0.9416, 0.8189], ["O", 0.9347, 0.6458, 0.8372], ["O", 0.1331, 0.629, 0.4473], ["Nd", 0.8951, 0.2509, 0.5942], ["O", 0.0406, 0.7606, 0.514], ["O", 0.3045, 0.095, 0.9446], ["O", 0.6174, 0.5803, 0.551], ["Ga", 0.2202, 0.7939, 0.6245], ["Nd", 0.8985, 0.4726, 0.7334], ["O", 0.9439, 0.8415, 0.8833], ["O", 0.9522, 0.4518, 0.6008], ["Nd", 0.3242, 0.195, 0.529], ["O", 0.3602, 0.3014, 0.8969], ["Nd", 0.5991, 0.3759, 0.6949], ["O", 0.3446, 0.1402, 0.8354], ["Ga", 0.3137, 0.4549, 0.8857], ["O", 0.6982, 0.6719, 0.793], ["Nd", 0.78, 0.8117, 0.9194], ["Ga", 0.8843, 0.976, 0.6452], ["O", 0.8406, 0.9038, 0.5294], ["Nd", 0.5287, 0.575, 0.9285], ["Ga", 0.4559, 0.2224, 0.8642], ["O", 0.1854, 0.8766, 0.9455], ["Ga", 0.8297, 0.2002, 0.6973], ["Nd", 0.7571, 0.5479, 0.6162], ["Nd", 0.4309, 0.5582, 0.5287], ["O", 0.7191, 0.9412, 0.8663], ["Nd", 0.9148, 0.0104, 0.8474], ["O", 0.5272, 0.0248, 0.8039], ["O", 0.2118, 0.2909, 0.7721], ["O", 0.3752, 0.5029, 0.6008], ["O", 0.5787, 0.7558, 0.9479], ["O", 0.4214, 0.9621, 0.6003], ["Ga", 0.4316, 0.5831, 0.6432], ["O", 0.1285, 0.6558, 0.8984], ["O", 0.3641, 0.5404, 0.6893], ["Nd", 0.6822, 0.7665, 0.5483], ["O", 0.6882, 0.7753, 0.71], ["Nd", 0.1174, 0.695, 0.7694], ["O", 0.4985, 0.325, 0.8268], ["O", 0.5141, 0.5877, 0.7576], ["Ga", 0.1872, 0.4317, 0.7946], ["Nd", 0.0297, 0.9836, 0.5424], ["O", 0.3716, 0.9374, 0.8847], ["O", 0.0613, 0.7858, 0.7126], ["O", 0.4798, 0.3395, 0.5482], ["O", 0.7822, 0.2401, 0.4826], ["Nd", 0.7105, 0.0581, 0.5095], ["Nd", 0.458, 0.2056, 0.7732], ["O", 0.61, 0.0908, 0.4505], ["Nd", 0.5702, 0.0934, 0.6372], ["O", 0.9137, 0.4366, 0.8806], ["Ga", 0.2051, 0.7206, 0.942], ["O", 0.7796, 0.6954, 0.4843], ["Nd", 0.1033, 0.1288, 0.7481], ["O", 0.2114, 0.9235, 0.6533], ["O", 0.0582, 0.279, 0.6329], ["O", 0.203, 0.573, 0.5341], ["Nd", 0.2548, 0.365, 0.703], ["O", 0.677, 0.5809, 0.8783], ["O", 0.1438, 0.7978, 0.8245], ["Nd", 0.1674, 0.1243, 0.6315], ["Nd", 0.7406, 0.2023, 0.9345], ["O", 0.4011, 0.9085, 0.9816], ["Nd", 0.1696, 0.2184, 0.8494], ["O", 0.2036, 0.8362, 0.5729], ["Ga", 0.7843, 0.4989, 0.9048], ["O", 0.9201, 0.5776, 0.6661], ["Nd", 0.7509, 0.4965, 0.5065], ["Ga", 0.2804, 0.252, 0.9418], ["Ga", 0.8994, 0.7949, 0.4945], ["O", 0.9108, 0.6702, 0.7547], ["O", 0.0212, 0.0434, 0.4757], ["O", 0.2148, 0.1677, 0.6948], ["O", 0.6112, 0.7792, 0.6178], ["O", 0.2734, 0.019, 0.7614], ["O", 0.5966, 0.8971, 0.5051], ["O", 0.5471, 0.3016, 0.6234], ["O", 0.079, 0.1274, 0.9795], ["O", 0.6906, 0.4096, 0.9363], ["O", 0.5768, 0.5342, 0.4741], ["Ga", 0.8425, 0.7219, 0.8017], ["O", 0.7605, 0.1429, 0.8194], ["Ga", 0.4133, 0.3544, 0.6003], ["O", 0.3842, 0.4039, 0.4591], ["O", 0.8754, 0.2498, 0.7465], ["O", 0.8506, 0.3395, 0.6682], ["O", 0.8556, 0.578, 0.9441], ["O", 0.5115, 0.9366, 0.679], ["O", 0.9629, 0.0479, 0.6071], ["Ga", 0.0508, 0.7451, 0.8641], ["O", 0.0999, 0.6525, 0.9764], ["O", 0.1988, 0.2447, 0.484], ["O", 0.8813, 0.8724, 0.7933], ["Ga", 0.9244, 0.4852, 0.8302], ["O", 0.1987, 0.0732, 0.5632], ["O", 0.3566, 0.6808, 0.9497], ["O", 0.3125, 0.2406, 0.5991], ["O", 0.3153, 0.7428, 0.4867], ["O", 0.2548, 0.5307, 0.7609], ["O", 0.2482, 0.476, 0.9347], ["O", 0.4593, 0.764, 0.5485], ["O", 0.9019, 0.3267, 0.9724], ["Nd", 0.8721, 0.8589, 0.7264], ["O", 0.9139, 0.0613, 0.6927], ["Ga", 0.1721, 0.6766, 0.4965], ["O", 0.6817, 0.1859, 0.6821], ["O", 0.9683, 0.181, 0.5391], ["Nd", 0.3296, 0.9189, 0.7056], ["Ga", 0.7648, 0.2658, 0.7863], ["Nd", 0.9919, 0.248, 0.4787], ["Ga", 0.6166, 0.2964, 0.5725], ["Ga", 0.245, 0.9785, 0.9113], ["O", 0.6582, 0.1456, 0.5705], ["O", 0.727, 0.9682, 0.6453], ["Ga", 0.0058, 0.7091, 0.6685], ["O", 0.8835, 0.8302, 0.9781], ["O", 0.0704, 0.4307, 0.6993], ["O", 0.3624, 0.3226, 0.9809], ["O", 0.8809, 0.8705, 0.4467], ["O", 0.8435, 0.638, 0.5632], ["Nd", 0.5171, 0.9934, 0.9367], ["O", 0.4334, 0.2915, 0.714], ["Ga", 0.9916, 0.4155, 0.653], ["O", 0.5797, 0.5427, 0.6479], ["O", 0.7159, 0.522, 0.7195], ["O", 0.0471, 0.1235, 0.8104], ["O", 0.7222, 0.9949, 0.9479], ["Ga", 0.6545, 0.6482, 0.7411], ["O", 0.7995, 0.4187, 0.8051], ["O", 0.5768, 0.1385, 0.8819], ["O", 0.6315, 0.2995, 0.7611], ["O", 0.5648, 0.1713, 0.9656], ["O", 0.9433, 0.4575, 0.4753], ["Ga", 0.466, 0.812, 0.6004], ["O", 0.1236, 0.0533, 0.8889], ["O", 0.4396, 0.5345, 0.8717], ["Ga", 0.4393, 0.8637, 0.5002], ["O", 0.3689, 0.9951, 0.5186], ["Ga", 0.3027, 0.9534, 0.5648], ["O", 0.1145, 0.6831, 0.631], ["Ga", 0.6364, 0.8491, 0.666], ["Nd", 0.5911, 0.5015, 0.8204], ["Nd", 0.0456, 0.4866, 0.9344], ["O", 0.9034, 0.8237, 0.6551], ["Ga", 0.3738, 0.6132, 0.7374], ["O", 0.3701, 0.7319, 0.6335], ["Ga", 0.6422, 0.0513, 0.8395], ["O", 0.7444, 0.382, 0.5691], ["Nd", 0.042, 0.6059, 0.5713], ["O", 0.4189, 0.8951, 0.4461], ["O", 0.3162, 0.756, 0.7435], ["Ga", 0.0461, 0.1406, 0.928], ["O", 0.0367, 0.4769, 0.7919], ["O", 0.908, 0.1407, 0.9047], ["O", 0.2085, 0.4252, 0.8473], ["O", 0.1338, 0.2758, 0.9199]]}, "structure_after_r2scan": {"lattice_angstrom": [[11.782, 0.0, 0.0], [0.0, 11.782, 0.0], [0.0, 0.0, 34.293]], "sites_fractional": [["Ga", 0.9887, 0.9839, 0.4301], ["In", 0.2605, 0.2876, 0.4306], ["Ga", 0.0011, 0.5288, 0.4354], ["In", 0.302, 0.7776, 0.433], ["Ga", 0.5124, 0.0073, 0.4261], ["In", 0.7102, 0.2235, 0.4262], ["Ga", 0.484, 0.4717, 0.438], ["In", 0.7577, 0.7639, 0.4275], ["As", 0.1028, 0.3823, 0.389], ["As", 0.3805, 0.1335, 0.3897], ["As", 0.1286, 0.8722, 0.3918], ["As", 0.3959, 0.6208, 0.3901], ["As", 0.6043, 0.3748, 0.3874], ["As", 0.8859, 0.1282, 0.3884], ["As", 0.6141, 0.8725, 0.3843], ["As", 0.8831, 0.6269, 0.3868], ["Ga", 0.0013, 0.2511, 0.3438], ["In", 0.2503, 0.0026, 0.3454], ["Ga", 0.0056, 0.7519, 0.3455], ["In", 0.2495, 0.5039, 0.3463], ["Ga", 0.4954, 0.2483, 0.3434], ["In", 0.7533, 0.0016, 0.3434], ["Ga", 0.4985, 0.7438, 0.3432], ["In", 0.7483, 0.4982, 0.3447], ["As", 0.1151, 0.125, 0.3006], ["As", 0.385, 0.375, 0.3006], ["As", 0.1151, 0.625, 0.3006], ["As", 0.385, 0.875, 0.3006], ["As", 0.6151, 0.125, 0.3006], ["As", 0.885, 0.375, 0.3006], ["As", 0.6151, 0.625, 0.3006], ["As", 0.885, 0.875, 0.3006], ["Ga", 0.0, 0.0, 0.2577], ["In", 0.25, 0.25, 0.2577], ["Ga", 0.0, 0.5, 0.2577], ["In", 0.25, 0.75, 0.2577], ["Ga", 0.5, 0.0, 0.2577], ["In", 0.75, 0.25, 0.2577], ["Ga", 0.5, 0.5, 0.2577], ["In", 0.75, 0.75, 0.2577], ["As", 0.1151, 0.375, 0.2147], ["As", 0.385, 0.125, 0.2147], ["As", 0.1151, 0.875, 0.2147], ["As", 0.385, 0.625, 0.2147], ["As", 0.6151, 0.375, 0.2147], ["As", 0.885, 0.125, 0.2147], ["As", 0.6151, 0.875, 0.2147], ["As", 0.885, 0.625, 0.2147], ["Ga", 0.0, 0.25, 0.1718], ["In", 0.25, 0.0, 0.1718], ["Ga", 0.0, 0.75, 0.1718], ["In", 0.25, 0.5, 0.1718], ["Ga", 0.5, 0.25, 0.1718], ["In", 0.75, 0.0, 0.1718], ["Ga", 0.5, 0.75, 0.1718], ["In", 0.75, 0.5, 0.1718], ["As", 0.1151, 0.125, 0.1288], ["As", 0.385, 0.375, 0.1288], ["As", 0.1151, 0.625, 0.1288], ["As", 0.385, 0.875, 0.1288], ["As", 0.6151, 0.125, 0.1288], ["As", 0.885, 0.375, 0.1288], ["As", 0.6151, 0.625, 0.1288], ["As", 0.885, 0.875, 0.1288], ["Ga", 0.0045, 0.9955, 0.0868], ["In", 0.2475, 0.253, 0.0846], ["Ga", 0.0008, 0.5008, 0.0851], ["In", 0.2514, 0.7488, 0.0826], ["Ga", 0.5028, 0.9971, 0.0847], ["In", 0.743, 0.2538, 0.0848], ["Ga", 0.5034, 0.5029, 0.0837], ["In", 0.7477, 0.7478, 0.084], ["As", 0.1147, 0.3808, 0.0384], ["As", 0.3777, 0.1195, 0.0441], ["As", 0.1149, 0.8793, 0.0402], ["As", 0.3994, 0.6321, 0.0364], ["As", 0.6176, 0.3829, 0.0373], ["As", 0.879, 0.1135, 0.0467], ["As", 0.6058, 0.865, 0.0403], ["As", 0.8838, 0.6164, 0.0412], ["Ga", 0.9921, 0.236, 0.0057], ["In", 0.2478, 0.0038, 0.9933], ["Ga", 0.9933, 0.7509, 0.9993], ["In", 0.277, 0.4894, 0.996], ["Ga", 0.484, 0.2515, 0.0029], ["In", 0.7747, 0.9613, 0.0039], ["Ga", 0.4679, 0.7859, 0.9816], ["In", 0.7952, 0.4642, 0.9912], ["Nd", 0.3622, 0.9754, 0.8116], ["O", 0.9301, 0.6759, 0.8372], ["O", 0.1157, 0.623, 0.4485], ["Nd", 0.8701, 0.2661, 0.5906], ["O", 0.0373, 0.76, 0.5176], ["O", 0.311, 0.1118, 0.9398], ["O", 0.612, 0.6177, 0.5524], ["Ga", 0.2136, 0.8374, 0.6226], ["Nd", 0.8952, 0.5122, 0.7296], ["O", 0.9485, 0.8726, 0.8815], ["O", 0.9489, 0.4616, 0.601], ["Nd", 0.3104, 0.2465, 0.528], ["O", 0.3636, 0.3198, 0.8921], ["Nd", 0.6102, 0.3984, 0.692], ["O", 0.3538, 0.1704, 0.8285], ["Ga", 0.3213, 0.4751, 0.8833], ["O", 0.6988, 0.7028, 0.7945], ["Nd", 0.7799, 0.848, 0.9151], ["Ga", 0.8832, 0.0051, 0.6446], ["O", 0.8504, 0.9201, 0.532], ["Nd", 0.5396, 0.594, 0.9253], ["Ga", 0.4649, 0.2496, 0.8586], ["O", 0.1946, 0.8962, 0.9412], ["Ga", 0.8437, 0.2346, 0.6933], ["Nd", 0.7589, 0.5651, 0.6179], ["Nd", 0.427, 0.5996, 0.5315], ["O", 0.7265, 0.9718, 0.8641], ["Nd", 0.9243, 0.0392, 0.8442], ["O", 0.5385, 0.0515, 0.7997], ["O", 0.2051, 0.3268, 0.7718], ["O", 0.3807, 0.5431, 0.6015], ["O", 0.5908, 0.7734, 0.9432], ["O", 0.4223, 0.0036, 0.6016], ["Ga", 0.4348, 0.62, 0.6447], ["O", 0.1355, 0.6828, 0.8937], ["O", 0.3609, 0.5833, 0.6908], ["Nd", 0.6894, 0.7943, 0.5541], ["O", 0.6882, 0.8084, 0.7115], ["Nd", 0.1159, 0.7246, 0.7663], ["O", 0.5134, 0.3504, 0.8213], ["O", 0.5094, 0.6322, 0.763], ["Ga", 0.181, 0.4661, 0.7953], ["Nd", 0.0319, 0.0072, 0.5423], ["O", 0.3734, 0.9632, 0.8777], ["O", 0.0597, 0.8153, 0.7107], ["O", 0.469, 0.3697, 0.55], ["O", 0.7716, 0.2581, 0.4812], ["Nd", 0.7334, 0.0863, 0.5131], ["Nd", 0.4745, 0.2317, 0.7687], ["O", 0.6211, 0.0893, 0.4526], ["Nd", 0.576, 0.1206, 0.6349], ["O", 0.9206, 0.46, 0.8756], ["Ga", 0.2151, 0.7395, 0.9388], ["O", 0.7723, 0.7142, 0.4883], ["Nd", 0.1072, 0.1672, 0.7452], ["O", 0.2071, 0.968, 0.6522], ["O", 0.9995, 0.2718, 0.6414], ["O", 0.1854, 0.5699, 0.5387], ["Nd", 0.2577, 0.4077, 0.7075], ["O", 0.687, 0.5985, 0.878], ["O", 0.1386, 0.8266, 0.8205], ["Nd", 0.1544, 0.163, 0.6309], ["Nd", 0.7411, 0.2174, 0.9334], ["O", 0.4125, 0.9295, 0.9775], ["Nd", 0.1805, 0.2416, 0.8457], ["O", 0.2048, 0.887, 0.5718], ["Ga", 0.7931, 0.5111, 0.904], ["O", 0.9093, 0.615, 0.6649], ["Nd", 0.7355, 0.5236, 0.5088], ["Ga", 0.2845, 0.2681, 0.9375], ["Ga", 0.9009, 0.8064, 0.4975], ["O", 0.9093, 0.7019, 0.7539], ["O", 0.0146, 0.0577, 0.4759], ["O", 0.2058, 0.2254, 0.6913], ["O", 0.6026, 0.8103, 0.6194], ["O", 0.2799, 0.0555, 0.7547], ["O", 0.6109, 0.9404, 0.518], ["O", 0.5326, 0.3234, 0.6238], ["O", 0.0805, 0.1379, 0.9751], ["O", 0.6923, 0.4243, 0.934], ["O", 0.5571, 0.5365, 0.4794], ["Ga", 0.8428, 0.7559, 0.801], ["O", 0.774, 0.1695, 0.8165], ["Ga", 0.4009, 0.3898, 0.6016], ["O", 0.3808, 0.3771, 0.4617], ["O", 0.8946, 0.2829, 0.7426], ["O", 0.8324, 0.3954, 0.6728], ["O", 0.8761, 0.5672, 0.9453], ["O", 0.5123, 0.9733, 0.6801], ["O", 0.9624, 0.0684, 0.6053], ["Ga", 0.0511, 0.7745, 0.8611], ["O", 0.1055, 0.6682, 0.9711], ["O", 0.1743, 0.2645, 0.4838], ["O", 0.8798, 0.9056, 0.7923], ["Ga", 0.9201, 0.5174, 0.8262], ["O", 0.1911, 0.118, 0.5632], ["O", 0.3671, 0.7025, 0.9469], ["O", 0.2833, 0.2936, 0.5992], ["O", 0.3047, 0.7177, 0.4894], ["O", 0.2527, 0.5661, 0.7623], ["O", 0.2581, 0.4972, 0.9324], ["O", 0.4535, 0.8051, 0.5492], ["O", 0.8796, 0.3091, 0.975], ["Nd", 0.8735, 0.889, 0.7255], ["O", 0.9124, 0.0844, 0.6936], ["Ga", 0.1587, 0.6627, 0.4972], ["O", 0.6999, 0.218, 0.6733], ["O", 0.9328, 0.1873, 0.5363], ["Nd", 0.3298, 0.9435, 0.7022], ["Ga", 0.7793, 0.2902, 0.7818], ["Nd", 0.9755, 0.2629, 0.4776], ["Ga", 0.6049, 0.3249, 0.5733], ["Ga", 0.2473, 0.9992, 0.9056], ["O", 0.672, 0.1804, 0.5731], ["O", 0.725, 0.9958, 0.643], ["Ga", 0.0, 0.7416, 0.6665], ["O", 0.8798, 0.8384, 0.975], ["O", 0.0709, 0.4644, 0.694], ["O", 0.3599, 0.3325, 0.979], ["O", 0.8879, 0.8727, 0.4481], ["O", 0.8396, 0.6622, 0.5675], ["Nd", 0.5145, 0.02, 0.9308], ["O", 0.4389, 0.3339, 0.7142], ["Ga", 0.9826, 0.4266, 0.6525], ["O", 0.5808, 0.5687, 0.6505], ["O", 0.705, 0.5468, 0.7251], ["O", 0.0546, 0.1501, 0.8085], ["O", 0.7175, 0.0117, 0.9473], ["Ga", 0.6513, 0.6814, 0.7426], ["O", 0.7981, 0.446, 0.8013], ["O", 0.5815, 0.1629, 0.878], ["O", 0.6488, 0.3025, 0.7535], ["O", 0.5617, 0.1855, 0.9626], ["O", 0.9221, 0.4618, 0.4756], ["Ga", 0.4605, 0.8513, 0.6013], ["O", 0.1278, 0.0794, 0.8844], ["O", 0.4483, 0.5524, 0.869], ["Ga", 0.4605, 0.9194, 0.5087], ["O", 0.3776, 0.0505, 0.5212], ["Ga", 0.3026, 0.0071, 0.5659], ["O", 0.1072, 0.7266, 0.6277], ["Ga", 0.6358, 0.8815, 0.667], ["Nd", 0.5988, 0.5334, 0.8192], ["Nd", 0.0609, 0.5164, 0.9232], ["O", 0.8955, 0.8547, 0.6562], ["Ga", 0.3729, 0.6509, 0.7394], ["O", 0.3638, 0.7723, 0.6348], ["Ga", 0.653, 0.08, 0.8356], ["O", 0.7329, 0.4119, 0.5705], ["Nd", 0.0347, 0.624, 0.5748], ["O", 0.4284, 0.9022, 0.4562], ["O", 0.313, 0.7941, 0.7451], ["Ga", 0.0472, 0.1628, 0.9239], ["O", 0.0345, 0.5178, 0.7886], ["O", 0.9073, 0.1572, 0.902], ["O", 0.2037, 0.4496, 0.848], ["O", 0.1376, 0.297, 0.9161]]}, "definitions": "The barrier for holes is the channel's valence edge less the insulator's, and that for electrons is the insulator's conduction edge less the channel's. By our own rule, the glass's valence edge passes over one filled level for every 20 anions, which in oxides usually puts it 0.2 to 0.7 eV under the highest, and with nitrogen can put it further. Its conduction edge passes over up to as many empty levels that are spread over fewer than ten atoms.", "run_times": ["r²SCAN and HSE06 on the channel's crystal in our DFT code (8 atoms): 279 s on 16 vCPUs (AMD EPYC).", "melt, quench and vibrations of the glass with PET-MAD, 6 runs (105 atoms): 993 to 2,172 s each on 4 vCPUs (AMD EPYC, Intel Xeon).", "r²SCAN relaxation of the glass in our DFT code, 6 runs (105 atoms): 308 to 794 s each on 16 vCPUs (AMD EPYC, Intel Xeon).", "levels of the glass in our DFT code, once with HSE06 and twice with dielectric-dependent PBE0, 6 runs (105 atoms): 303 to 572 s each on 16 vCPUs (AMD EPYC, Intel Xeon).", "melt and quench of the insulator on the channel with PET-MAD, 10 runs (245 atoms): 1,145 to 1,378 s each on 16 vCPUs (AMD EPYC).", "r²SCAN relaxation of the stack in our DFT code, 10 runs (245 atoms): 418 to 848 s each on 16 vCPUs (AMD EPYC, Intel Xeon)."]}